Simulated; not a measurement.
{"formula": "YSc3P4", "space_group": "Cmmm", "property": "optical response and colour of a metal", "method": {"name": "r²SCAN", "program": "dft", "known_error": "In our tests on 21 metals, its reflectance near 633 nm missed the measured one by 4 percentage points in the median, but by 19 to 28 in copper, TiN and AuAl₂, and in an earlier test by 38 in VN."}, "notes": ["The spectrum is that of independent particles, without local fields or spin–orbit coupling. The free electrons' damping isn't calculated, but taken as 0.1 eV. The transitions between bands are smeared by 0.1 eV, and their lifetimes, which would smooth peaks and dips, are left out.", "A reflectance is a flat surface's at normal incidence, and the colour is that of its mirror reflection in daylight. They and ε are means over polarisations. The film is free-standing and has that mean ε, and the sunlight is AM1.5G. The sphere is far smaller than the wavelength, and a value for a range is a mean over photon energy.", "The lowest plasmon is taken as the first energy at which ε₁ rises through zero with an ε₂ under 2, or under 5 if that zero is sharp. The strongest peak of energy loss can lie far higher."], "values": {"unscreened_plasma_energy_of_free_electrons_eV": 2.38, "polarisation_of_plasmon_and_onset": "none, as they are those of the mean ε", "lowest_plasmon_eV": 0.6, "interband_onset_eV": null, "width_of_clear_window_above_plasmon_eV": 0.26, "reflectance_percent": {"450 nm": 39, "550 nm": 40, "633 nm": 41, "650 nm": 41}, "permittivity_at_633_nm": {"ε1": 8.1, "ε2": 13}, "interband_ε2": {"0.5 eV": 1.9, "0.75 eV": 0.41, "1 eV": 4.8, "1.25 eV": 16, "1.5 eV": 15, "2 eV": 13, "3 eV": 11, "5 eV": 8.7}, "colour_CIELAB": {"L*": 69, "a*": 1, "b*": 1, "C*": 2}, "sunlight_absorbed_by_an_opaque_piece_percent": 59, "daylight_through_a_10_nm_film_percent": 34, "width_of_hyperbolic_range_eV": 0.0, "absorption_of_a_small_sphere_in_water_um2_per_um3": {"400 to 700 nm": 13, "700 to 1350 nm": 4.0}, "mean_interband_ε2_from_800_to_2500_nm": 7.5}, "structure": {"cell": {"a": 7.653, "b": 10.831, "c": 3.831}, "sites": [["Y", "2a", 0, 0, 0], ["Sc", "2b", 0.5, 0, 0], ["Sc", "4f", 0.25, 0.25, 0.5], ["P", "4h", 0.2606, 0, 0.5], ["P", "4i", 0, 0.2553, 0]], "relaxed_in": "r²SCAN", "starting_structure": "a calculated one from the Alexandria database"}, "ground_state": {"method": "r²SCAN", "program": "dft", "energy_above_hull_meV_per_atom": 24, "magnetic_order": "none"}, "notes_on_the_results": {"notes": ["The free electrons' plasma energy is 2.38 eV (2.3 along a, 2.4 along b and 2.4 along c). With the transitions between bands, the lowest plasmon lies at 0.60 eV, where the mean ε₁ rises through zero and ε₂, with the free electrons' part, is 3.4. With such a loss a zero counts only if its width is under a fifth of its energy, and this one's width is 0.10 eV, which depends on the assumed damping. By axis, the lowest plasmons are: 0.61 eV along a, 0.60 eV along b and 0.60 eV along c.", "Up to 8 eV, the mean ε₂ of the transitions between bands has a local peak of 16 at 1.4 eV. It is already over 1 at 0.3 eV, the lowest energy that is looked at, so no onset is given. But it falls under 1 higher up. Counting only energies below 5 eV, it stays there longest from 0.60 eV, and that stretch ends at 0.86 eV. It stays under 1 from the plasmon up to 0.86 eV, which is a clear window of 0.26 eV.", "Between 0.5 and 5 eV, a small sphere of it in water absorbs with its most prominent peak at 0.57 eV, where its cross-section for each volume is 14 μm² per μm³ and ε is −2.4 + 4.0i for the polarisation that absorbs most. By 5 eV that cross-section has risen further, to 51. The sphere's plasmon needs ε₁ near −3.5 and a small ε₂.", "From 5.04 eV to 5.51 eV, ε₁ is negative for one polarisation and positive for another, and that is the widest of several such stretches. But to count as hyperbolic it has to be larger in size than ε₂ in both, and no such range is 0.05 eV wide. Within that stretch it comes nearest at 5.28 eV, where ε is −0.55 + 7.7i along a, 1.2 + 8.5i along b and −0.50 + 7.6i along c."]}, "run_times": {"this_property": ["r²SCAN single point with independent-particle optics (8 atoms, 384 k-points, 192-point k-mesh for the optics, 101 bands, k·p interpolation between the k-points): 52 s on 4 vCPUs (AMD EPYC)."]}}